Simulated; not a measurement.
{"formula": "ErPdSb", "space_group": "F-43m", "property": "relaxed structure and ground state", "method": {"name": "B3LYP", "program": "our DFT code", "in_general": "The crystal is relaxed with density functional theory in our DFT code, a plane-wave PAW code, using B3LYP, a hybrid functional that was fitted to molecules, with a fifth of exact exchange, with spin. DFT starts from a learned potential's guess (PET-MAD or PET-OMat) where that lies near the starting structure, and from the starting structure too where the guess goes far. A few collinear magnetic orders are tried wherever a moment survives, and the relaxation keeps the starting symmetry unless such an order lowers it. All this is at 0 K, for perfectly ordered crystals, without zero-point energy, spin–orbit coupling, a Hubbard U or long-range dispersion forces. Here r²SCAN relaxes each crystal first and searches its magnetic orders. B3LYP then relaxes it again on a coarser k-mesh, and its energy is corrected to the usual mesh by the change that r²SCAN shows between the two. In HSE06, where we tested it, that leaves an error of about 2 meV per atom in an insulator, and up to 20 in a metal. Where both functionals give a crystal no moments and a gap of over 0.15 eV, and r²SCAN shows that the coarser mesh displaces its structure, that is corrected in the same way.", "caveats": ["Holding 4f in the core can leave false steps in formation energy against La and Lu, which keep it in the valence. We haven't measured them in B3LYP. A frozen 4f shell overstates the lanthanides' contraction. In our r²SCAN tests against measured cells, insulators' volumes were typically 2% too large with Pr or Nd and 1 to 2% too small with Dy to Tm, against 0.5% too large with Y, La or Lu.", "Our PAW files hold the 4f electrons of Er in the core, as those of a trivalent ion, so its 4f moments and levels are left out unless a method treats that shell by name."]}, "notes": ["Er is calculated as trivalent, with its 4f electrons held in the core, so their moment and levels are left out. Its PAW file is pslibrary's, regenerated by Quantum ESPRESSO 7.5's atomic code with an added f projector that was set by agreement with VASP.", "Holding 4f in the core can leave false steps in formation energy against La and Lu, which keep it in the valence. We haven't measured them in B3LYP. A frozen 4f shell overstates the lanthanides' contraction. In our r²SCAN tests against measured cells, insulators' volumes were typically 2% too large with Pr or Nd and 1 to 2% too small with Dy to Tm, against 0.5% too large with Y, La or Lu."], "values": {"volume_Å3_per_atom": 24.09, "density_g_per_cm3": 9.09, "band_gap_eV": 0.88, "least_direct_gap_eV": 1.39, "magnetic_order_without_4f_moments": "none"}, "structure": {"cell": {"a": 6.612}, "sites": [["Er", "4a", 0, 0, 0], ["Pd", "4c", 0.25, 0.25, 0.25], ["Sb", "4b", 0.5, 0.5, 0.5]], "relaxed_in": "B3LYP", "starting_structure": "a calculated one from the Materials Project", "before_relaxation": {"space_group": "F-43m", "cell": {"a": 6.524}, "sites": [["Er", "4a", 0, 0, 0], ["Pd", "4c", 0.25, 0.25, 0.25], ["Sb", "4b", 0.5, 0.5, 0.5]]}}, "notes_on_the_results": {"notes": ["Relaxed ErPdSb: space group F-43m, 3 atoms in the primitive cell, 24.09 Å³ per atom, 9.09 g/cm³", "Neighbours: Er has 4 Pd at 2.86 Å and 6 Sb at 3.31 Å. Pd has 4 Sb at 2.86 Å and 4 Er at 2.86 Å. Sb has 4 Pd at 2.86 Å and 6 Er at 3.31 Å.", "Elemental Sb couldn't be calculated in B3LYP, so there is no formation energy.", "Magnetism: no moments. Er's 4f moment is left out, since its 4f electrons are held in the core. No lower state with moments came from a search in r²SCAN, or from a start with high spins in B3LYP.", "r²SCAN had relaxed the crystal to 23.07 Å³ per atom.", "Band gap (B3LYP): 0.88 eV, indirect, from Γ to X. The least direct gap is 1.39 eV, at Γ. On this structure r²SCAN's gap is 0.26 eV, and its least direct gap is 0.92 eV."]}, "run_times": {"this_calculation": ["Our DFT code, r²SCAN single point, 6 runs (3 atoms): from 5 s (6×6×6 k-mesh, light settings) to 7 s (8×8×8 k-mesh) on 4 vCPUs, summing to 36 s.", "Our DFT code, r²SCAN relaxation (3 atoms, 7×7×7 k-mesh, 4 steps): 6 s on 4 vCPUs (AMD EPYC).", "Our DFT code, B3LYP single point, 4 runs (3 atoms): from 10 s (5×5×5 k-mesh) to 16 s (5×5×5 k-mesh, spin-polarised) on 16 vCPUs, summing to 50 s.", "Our DFT code, B3LYP relaxation (3 atoms, 5×5×5 k-mesh, 5 steps): 31 s on 16 vCPUs (AMD EPYC).", "Our DFT code, r²SCAN single point with band energies, 4 runs (3 atoms, 7×7×7 k-mesh): from 6 s (bands at 6 k-points) to 8 s (bands at 72 k-points) on 4 vCPUs (Intel Xeon), summing to 28 s.", "Our DFT code, B3LYP single point with band energies (3 atoms, 6×6×6 k-mesh, bands at 1 k-point): 10 s on 16 vCPUs (AMD EPYC).", "Together these used 29 vCPU-minutes."]}}